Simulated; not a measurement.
{"formula": "CsAlCl4", "space_group": "Pnma", "property": "effective masses", "method": {"name": "r²SCAN+rVV10 without spin–orbit coupling or phonons, as the bare bands' conductivity masses, averaged over each edge's carriers at 300 K", "program": "The DFT code and BoltzTraP2 26.3.1", "known_error": "We have no test on bands as narrow as its holes', whose masses depend strongly on the functional, and whose real carriers often hop as small polarons, while in our tests the electrons' masses of 12 semiconductors were 8% off HSE06's."}, "notes": ["A carrier's mass is the harmonic mean over directions.", "The distance to the next band is the least at one k-point, among the states within 0.1 eV of the edge.", "The remaining notes are on the crystal's structure and ground state.", "The gap of a halide in r²SCAN+rVV10 is typically 25 to 35% too narrow, by our tests."], "values": {"electron_mass_mₑ": 0.44, "electron_masses_by_direction_mₑ": {"along a": 0.43, "along b": 0.44, "along c": 0.44}, "electron_density_of_states_mass_mₑ": 0.43, "effective_density_of_conduction_states_at_300_K_per_cm3": 7.1e+18, "conduction_bottom_at": "Γ", "distance_to_the_next_conduction_band_eV": 0.79, "hole_mass_mₑ": 5.2, "hole_masses_by_direction_mₑ": {"along b": 2.0, "along c": 15, "along a": 43}, "hole_density_of_states_mass_mₑ": 8.4, "effective_density_of_valence_states_at_300_K_per_cm3": 6.2e+20, "valence_top_at": "Γ", "distance_to_the_next_valence_band_eV": 0.0}, "structure": {"cell": {"a": 11.567, "b": 6.985, "c": 9.224}, "sites": [["Cs", "4c", 0.1799, 0.25, 0.1698], ["Al", "4c", 0.0736, 0.25, 0.6935], ["Cl", "4c", 0.2226, 0.25, 0.5555], ["Cl", "4c", 0.4148, 0.25, 0.9251], ["Cl", "8d", 0.0832, 0.0032, 0.8316]], "relaxed_in": "r²SCAN+rVV10", "starting_structure": "a measured one from the Crystallography Open Database"}, "ground_state": {"method": "r²SCAN+rVV10", "program": "dft", "energy_above_hull_meV_per_atom": 0, "magnetic_order": "none"}, "run_times": {"this_property": ["r²SCAN+rVV10 single point with band energies, 6 runs (24 atoms, 18 k-points): from 9 s (bands at 4 k-points) to 51 s (bands at 320 k-points) on 16 vCPUs (AMD EPYC), summing to 2.8 min.", "r²SCAN+rVV10 single point with band energies (24 atoms, 18 k-points, bands at 1 k-point): 12 s on 4 vCPUs (AMD EPYC).", "BoltzTraP2, band interpolation and Boltzmann transport (24 atoms, 17 bands, 189 irreducible k-points): 9 s on 4 vCPUs (AMD EPYC).", "Together these used 46 vCPU-minutes."]}}